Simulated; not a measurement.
{"formula": "Sr2LaGaO", "space_group": "P4/mmm", "property": "relaxed structure and formation energy", "method": {"name": "r²SCAN+rVV10", "program": "dft"}, "notes": ["A learned potential took the relaxation's first steps, and DFT finished it. No distortion of lower symmetry was looked for, except any that an order of spins or orbitals brings, so the crystal may be unstable against one.", "The hull is built from a list of measured and predicted phases of these elements, in the same method. Most of those were relaxed by a learned potential and then loosely by DFT, which in a few left the potential's cell as it was.", "Our list of phases has no other structure of this formula, so none was compared."], "caution": "Some of these results are doubtful; see the notes after them.", "structure": {"cell": {"a": 5.025, "c": 5.09}, "sites": [["Sr", "2e", 0, 0.5, 0.5], ["La", "1a", 0, 0, 0], ["Ga", "1c", 0.5, 0.5, 0], ["O", "1b", 0, 0, 0.5]], "relaxed_in": "r²SCAN+rVV10", "before_relaxation": {"source": "a calculated one from the Alexandria database", "space_group": "P4/mmm", "cell": {"a": 5.091, "c": 5.109}, "sites": [["Sr", "2e", 0, 0.5, 0.5], ["La", "1a", 0, 0, 0], ["Ga", "1c", 0.5, 0.5, 0], ["O", "1b", 0, 0, 0.5]]}}, "values": {"formation_energy_eV_per_atom": -1.442, "energy_above_hull_meV_per_atom": 50, "cohesive_energy_eV_per_atom": 4.24, "band_gap_eV": 0.0, "states_at_fermi_level_per_eV_per_atom": 0.2, "unenhanced_sommerfeld_coefficient_mJ_per_K2_per_mol_of_atoms": 0.48, "density_g_per_cm3": 5.17, "volume_Å3_per_atom": 25.71, "magnetic_order": "none", "dimensions_of_bonding": 3, "is_polar": false, "nearest_neighbours_Å": {"Sr–O": 2.51, "La–O": 2.54, "La–Ga": 3.55}, "neighbours": {"Sr": "2 O at 2.51 Å (180° apart), 4 Sr at 3.55 Å, 4 La at 3.58 Å and 4 Ga at 3.58 Å", "La": "2 O at 2.54 Å (180° apart) and 4 Ga at 3.55 Å", "Ga": "4 La at 3.55 Å and 8 Sr at 3.58 Å [cuboctahedron]", "O": "4 Sr at 2.51 Å and 2 La at 2.54 Å [OSr₄La₂ octahedron]"}, "lowest_mixture_of_other_formulas": [{"formula": "LaGa", "space_group": "Cmcm", "share_of_atoms": 0.4, "formation_energy_eV_per_atom": -0.687, "structure_is_from": "the Materials Project"}, {"formula": "SrO", "space_group": "Fm-3m", "share_of_atoms": 0.4, "formation_energy_eV_per_atom": -3.043, "structure_is_from": "the Materials Project"}, {"formula": "Sr", "share_of_atoms": 0.2}], "energy_above_that_mixture_meV_per_atom": 50}, "notes_on_the_results": {"notes": ["The states at the Fermi level are averaged over about 0.1 eV. Its bands overlap so little that this average may be what gives it most of them, so they and the Sommerfeld coefficient are only rough.", "The formation energy is relative to fcc Sr (ferromagnetic in r²SCAN+rVV10, unlike the real metal; the moments lower that metal by about 8 meV per Sr atom), double hcp La, α-Ga and O₂ molecules.", "No moments survive from a start with parallel spins.", "It has no gap, as the valence and conduction bands overlap, by at least 0.14 eV."], "on_the_method": {"known_error": "On compounds with a large volume per atom in our tests, it missed measured formation enthalpies by 0.06 eV per atom and volumes by 1.7% on average. Its competing phases and elements may have used any of our builds. Put on one zero, their energies agreed within 0.13 meV per atom in nine of ten, but about one magnetic run in fifty ended in another state."}}, "run_times": {"relaxation_and_ground_state": ["The learned potential PET-MAD, first guess at the structure, which DFT may not use (5 atoms): 15 s on 4 vCPUs (AMD EPYC).", "r²SCAN+rVV10 single point, 4 runs (5 atoms): from 10 s (250 k-points, light settings) to 18 s (250 k-points, spin-polarised, light settings) on 4 vCPUs (Intel Xeon), summing to 53 s.", "r²SCAN+rVV10 relaxation (5 atoms, 288 k-points, 5 steps): 19 s on 4 vCPUs (Intel Xeon).", "r²SCAN+rVV10 single point with band energies, 3 runs (5 atoms, 320 k-points): from 12 s (bands at 32 k-points) to 20 s (bands at 174 k-points) on 4 vCPUs (Intel Xeon), summing to 48 s.", "r²SCAN+rVV10 single point with band energies (5 atoms, 320 k-points, bands at 501 k-points): 10 s on 16 vCPUs (Intel Xeon).", "Together these used 12 vCPU-minutes."]}}